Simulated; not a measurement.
{"material": "amorphous SiO₂/largely crystalline HfO₂ with an oxide layer of 50% Al and 50% Lu", "family": "dipole layers between amorphous silica and largely crystalline hafnia", "design": {"dopant": "Al", "codopant": "Lu", "share": 50}, "added_cations_1e14_per_cm2": {"Al": 3.63, "Lu": 3.63}, "method": "Learned potentials made this structure. NEP89 quenched the two films, and PET-MAD relaxed them, and then, with every mass set to 25 u, melted the middle of the stack at 5000 K, held it at 3200 K for 4.5 ps, cooled it to 1400 K in 9 ps and then to 100 K, and relaxed it. r²SCAN at 500 eV (PAW, Γ point, dipole correction) then relaxed it for up to 12 steps, towards 0.12 eV/Å. Atoms tagged 0 stayed where the potentials put them, and those tagged 2 moved as one body. The undoped stacks' and crystalline oxides' values were calculated beforehand in the DFT code, with the same PAW files. A threshold shift is the vacuum step of a blank, which is the same stack with a layer of HfO₂, less this stack's.", "check_against_measurements": "This method missed its check: for six elements, differences between mean shifts were 0.32 V off, where 0.25 was allowed and predicting no change gives 0.44. That supports a large change's direction, and not its size. The other quantities are unchecked. Measured with Al alone, in other stacks: +40 mV for each 10¹⁴/cm² (Suarez-Segovia et al., IEEE Electron Device Letters), and +0.12 V for 0.56 nm of its oxide (Zheng et al., IEEE Transactions on Electron Devices, 2022). No measured shift was compared for Lu.", "limits": "There is no silicon channel, gate metal or fixed charge, and the layer was put at the interface by hand. The potentials have no explicit long-range electrostatics. PET-MAD's energies favour large dipoles more than r²SCAN's do, so it probably exaggerates differences between layers. The slab's free faces can set its gap. The melt's height is fixed by an assumed volume for each oxide, which the added thickness mostly repeats.", "note": "This is one small glass. Its step scatters from glass to glass by 0.6 to 1.2 V, depending on the layer, so only the mean of many is a prediction. A state's shares are as the DFT code divides it among the atoms, and another division would give other shares.", "zero_of_the_shifts": "The blank only adds HfO₂ to HfO₂, which should shift nothing, yet its vacuum step lies 0.26 ± 0.05 V from that of the stack with no layer, for an unknown cause. So the zero of these shifts is unsure by about that much, and those from the blank were mostly more negative than the measured ones. This layer's mean shift is negative from the blank and positive from the stack with no layer, so the calculation doesn't show which way it moves a threshold.", "threshold_shift_of_all_cells_V": {"mean": -0.135, "standard_error": 0.084, "cells": 128, "mean_from_the_stack_with_no_layer": 0.13}, "r2SCAN": {"vacuum_step_hafnia_less_silica_eV": -1.149, "slab_gap_eV": 4.217, "highest_filled_state_shares": {"Si": 0.0, "O": 0.95, "Hf": 0.04, "Al": 0.0, "Lu": 0.01}, "lowest_empty_state_shares": {"Si": 0.0, "O": 0.42, "Hf": 0.57, "Al": 0.0, "Lu": 0.01}, "threshold_shift_V": -0.379, "largest_force_left_eV_per_angstrom": 0.071, "dopants": {"Al": {"effective_coordination_number": 4.16, "oxygen_bond_angstrom": 1.784, "share_of_its_oxygens_on_Si": 0.44, "share_of_its_oxygens_on_Hf": 0.56}, "Lu": {"effective_coordination_number": 4.94, "oxygen_bond_angstrom": 2.176, "share_of_its_oxygens_on_Si": 0.17, "share_of_its_oxygens_on_Hf": 0.83}}, "Si_O_Si_bridges": 42, "oxygens_on_one_Si": 12, "O_O_bonds": 0}, "structure_from_the_learned_potentials": {"cell_angstrom": [10.5, 10.5, 29.0], "elements": "Si O O O O O O O O O Si O Si O O Si Si Si O O O O Si O O O O O Si O O Si O O O Si Si O O O O O O O O Si O Si O O Si Si Si O Si Si Si Si O O Si O O Si O O O Si O O Si O O O Hf Hf Hf O O Hf Hf O O O O Hf O O O Hf O O Hf O O O Hf O O Hf Hf Hf O Hf O O O O Hf O Hf O O O Hf Hf O O O O Hf O Hf O Hf O O O O Hf O O O O O O O Hf O O O O Hf Hf O O O O O Al O O Lu Al Lu Al O Lu Lu O Al O O O", "tags": "10111111100010110000100100100100111111000100100010111111100011001100011121121111111122221112121212122121122122222111212221212212122211211121122211111111111111111111", "positions_angstrom": [[6.345, 3.882, 11.544], [1.604, 3.578, 8.685], [8.989, 1.609, 9.68], [0.053, 3.218, 10.803], [6.525, 4.71, 12.95], [3.287, 1.075, 12.643], [3.584, 8.142, 12.873], [5.844, 4.686, 10.262], [5.121, 9.032, 10.787], [5.848, 6.997, 9.048], [1.526, 3.075, 7.152], [8.261, 9.441, 5.421], [9.154, 2.398, 11.057], [1.726, 1.472, 7.086], [9.404, 9.957, 16.291], [8.237, 8.83, 15.932], [8.939, 3.014, 6.067], [4.393, 4.19, 7.094], [9.164, 0.213, 7.544], [5.529, 4.785, 6.035], [4.49, 1.048, 10.304], [5.599, 0.946, 6.249], [9.341, 0.075, 5.926], [8.162, 9.67, 9.855], [7.541, 5.536, 7.605], [2.897, 3.779, 6.488], [7.842, 2.18, 15.473], [0.413, 10.182, 5.664], [8.28, 0.438, 8.864], [9.152, 8.42, 12.022], [4.138, 5.215, 8.327], [7.196, 8.347, 6.053], [0.282, 4.276, 14.567], [6.109, 7.332, 12.529], [1.17, 1.02, 9.722], [9.811, 8.261, 13.497], [1.318, 9.888, 9.47], [5.1, 2.919, 12.042], [1.435, 9.415, 7.904], [3.192, 10.084, 6.016], [8.231, 4.339, 5.363], [9.296, 1.623, 12.44], [5.116, 2.912, 7.79], [6.744, 0.899, 8.579], [8.494, 7.096, 9.757], [7.1, 5.345, 6.045], [7.702, 2.66, 7.09], [7.386, 6.855, 8.549], [2.733, 9.514, 10.144], [7.171, 6.848, 5.365], [1.357, 2.641, 10.015], [4.893, 5.831, 9.616], [3.868, 1.953, 11.467], [7.802, 3.318, 11.222], [4.246, 10.018, 9.844], [9.118, 8.491, 10.415], [4.686, 7.805, 11.763], [1.708, 10.411, 6.648], [7.702, 8.119, 7.582], [9.097, 1.572, 5.275], [6.17, 6.174, 13.661], [2.113, 6.132, 14.888], [4.488, 10.1, 8.245], [6.295, 1.896, 7.388], [0.135, 8.946, 10.026], [8.547, 8.162, 14.521], [5.653, 8.899, 6.071], [4.717, 10.113, 6.636], [10.487, 3.394, 6.578], [2.701, 2.913, 10.885], [0.512, 5.891, 14.765], [4.104, 6.558, 10.826], [4.555, 6.022, 23.725], [3.462, 5.912, 19.511], [1.474, 3.252, 16.282], [5.994, 9.525, 22.198], [7.988, 0.657, 19.772], [1.012, 2.684, 20.123], [3.427, 8.137, 18.331], [4.94, 1.035, 19.161], [2.126, 7.534, 19.674], [2.848, 2.902, 14.809], [6.094, 6.728, 17.68], [7.413, 4.119, 17.568], [2.114, 6.024, 23.674], [0.744, 2.524, 22.193], [9.806, 9.523, 23.725], [4.879, 0.774, 21.907], [6.313, 5.925, 20.131], [6.374, 0.903, 16.009], [8.394, 8.004, 17.35], [10.128, 7.774, 21.91], [3.245, 9.654, 17.003], [4.88, 7.773, 21.911], [6.797, 9.534, 15.758], [10.13, 4.274, 21.909], [10.037, 9.166, 18.205], [2.114, 2.524, 23.666], [9.909, 0.676, 18.714], [8.66, 4.272, 23.302], [5.997, 2.523, 22.203], [7.386, 4.144, 19.591], [9.806, 6.023, 23.724], [7.312, 7.416, 19.21], [3.254, 10.484, 19.107], [4.88, 4.272, 21.91], [2.155, 0.771, 21.711], [1.239, 9.91, 17.214], [0.745, 6.024, 22.199], [2.114, 9.527, 23.671], [3.408, 4.271, 23.299], [7.365, 2.526, 23.681], [7.408, 4.269, 21.718], [5.091, 1.615, 14.664], [2.493, 4.127, 19.621], [10.419, 5.668, 18.044], [7.407, 0.779, 21.718], [0.925, 9.418, 19.994], [7.406, 7.773, 21.717], [4.555, 9.523, 23.722], [3.408, 0.772, 23.296], [10.272, 6.285, 16.148], [5.994, 6.022, 22.2], [2.048, 4.814, 17.616], [3.409, 7.772, 23.3], [7.364, 9.527, 23.671], [6.099, 9.984, 19.971], [2.158, 4.275, 21.712], [8.692, 5.942, 19.127], [8.659, 7.773, 23.301], [9.808, 2.522, 23.722], [10.128, 0.773, 21.907], [10.241, 3.834, 17.265], [0.926, 5.81, 20.008], [4.555, 2.521, 23.725], [6.242, 2.44, 20.09], [0.294, 9.405, 14.059], [1.492, 0.923, 19.322], [7.365, 6.024, 23.673], [8.708, 2.67, 19.561], [0.721, 7.534, 18.209], [2.157, 7.773, 21.716], [0.744, 9.524, 22.197], [8.66, 0.773, 23.301], [8.543, 9.162, 19.611], [1.895, 1.972, 17.65], [3.748, 2.648, 19.506], [0.178, 1.675, 15.519], [2.497, 0.06, 15.235], [6.582, 5.366, 16.625], [4.707, 0.594, 17.157], [6.996, 6.03, 15.031], [3.927, 6.291, 17.356], [3.364, 1.233, 14.336], [9.428, 2.678, 14.172], [3.359, 7.231, 14.331], [7.105, 1.059, 17.973], [8.956, 2.256, 17.39], [4.709, 3.789, 14.486], [4.99, 4.601, 16.374], [0.646, 10.403, 15.491], [4.582, 5.934, 14.023], [10.484, 6.774, 13.514], [3.756, 8.034, 15.846]]}, "structure_after_r2SCAN": {"cell_angstrom": [10.5, 10.5, 29.0], "elements": "Si O O O O O O O O O Si O Si O O Si Si Si O O O O Si O O O O O Si O O Si O O O Si Si O O O O O O O O Si O Si O O Si Si Si O Si Si Si Si O O Si O O Si O O O Si O O Si O O O Hf Hf Hf O O Hf Hf O O O O Hf O O O Hf O O Hf O O O Hf O O Hf Hf Hf O Hf O O O O Hf O Hf O O O Hf Hf O O O O Hf O Hf O Hf O O O O Hf O O O O O O O Hf O O O O Hf Hf O O O O O Al O O Lu Al Lu Al O Lu Lu O Al O O O", "tags": "10111111100010110000100100100100111111000100100010111111100011001100011121121111111122221112121212122121122122222111212221212212122211211121122211111111111111111111", "positions_angstrom": [[6.302, 3.846, 11.562], [1.604, 3.578, 8.685], [8.99, 1.621, 9.656], [0.031, 3.205, 10.808], [6.521, 4.672, 12.95], [3.155, 1.059, 12.626], [3.47, 8.069, 12.876], [5.816, 4.668, 10.282], [5.074, 8.999, 10.824], [5.848, 6.997, 9.048], [1.526, 3.075, 7.152], [8.261, 9.441, 5.421], [9.138, 2.373, 11.053], [1.726, 1.472, 7.086], [9.074, 9.8, 16.258], [7.943, 8.642, 15.878], [8.939, 3.014, 6.067], [4.393, 4.19, 7.094], [9.164, 0.213, 7.544], [5.529, 4.785, 6.035], [4.472, 1.013, 10.331], [5.599, 0.946, 6.249], [9.341, 0.075, 5.926], [8.149, 9.665, 9.84], [7.541, 5.536, 7.605], [2.897, 3.779, 6.488], [7.534, 1.968, 15.458], [0.413, 10.182, 5.664], [8.28, 0.438, 8.864], [9.04, 8.383, 11.997], [4.138, 5.215, 8.327], [7.196, 8.347, 6.053], [0.014, 4.134, 14.516], [5.996, 7.271, 12.584], [1.158, 1.017, 9.717], [9.61, 8.12, 13.485], [1.3, 9.884, 9.472], [5.05, 2.881, 12.066], [1.435, 9.415, 7.904], [3.192, 10.084, 6.016], [8.231, 4.339, 5.363], [9.262, 1.545, 12.406], [5.116, 2.912, 7.79], [6.744, 0.899, 8.579], [8.502, 7.079, 9.737], [7.1, 5.345, 6.045], [7.702, 2.66, 7.09], [7.386, 6.855, 8.549], [2.713, 9.499, 10.136], [7.171, 6.848, 5.365], [1.337, 2.639, 10.012], [4.888, 5.827, 9.616], [3.817, 1.917, 11.476], [7.755, 3.252, 11.246], [4.232, 9.987, 9.849], [9.093, 8.48, 10.402], [4.604, 7.764, 11.786], [1.708, 10.411, 6.648], [7.702, 8.119, 7.582], [9.097, 1.572, 5.275], [6.016, 6.07, 13.678], [1.928, 5.919, 14.735], [4.488, 10.1, 8.245], [6.295, 1.896, 7.388], [0.114, 8.948, 10.036], [8.314, 7.993, 14.466], [5.653, 8.899, 6.071], [4.717, 10.113, 6.636], [10.487, 3.394, 6.578], [2.686, 2.906, 10.875], [0.312, 5.738, 14.686], [4.06, 6.54, 10.802], [4.139, 5.861, 23.71], [3.071, 5.734, 19.522], [1.135, 3.099, 16.272], [5.578, 9.364, 22.183], [7.612, 0.497, 19.765], [0.596, 2.531, 20.112], [3.03, 7.964, 18.318], [4.566, 0.865, 19.136], [1.741, 7.368, 19.667], [2.537, 2.754, 14.829], [5.73, 6.573, 17.691], [7.03, 3.937, 17.563], [1.698, 5.863, 23.659], [0.328, 2.363, 22.178], [9.39, 9.363, 23.71], [4.463, 0.614, 21.892], [5.947, 5.762, 20.122], [6.072, 0.692, 15.997], [8.084, 7.813, 17.296], [9.712, 7.613, 21.895], [2.904, 9.478, 16.984], [4.464, 7.612, 21.897], [6.494, 9.329, 15.68], [9.714, 4.114, 21.894], [9.678, 9.026, 18.182], [1.698, 2.363, 23.651], [9.548, 0.528, 18.706], [8.244, 4.111, 23.287], [5.581, 2.363, 22.188], [7.013, 3.976, 19.584], [9.39, 5.862, 23.71], [6.962, 7.241, 19.198], [2.887, 10.314, 19.063], [4.464, 4.112, 21.896], [1.739, 0.61, 21.696], [0.901, 9.756, 17.193], [0.329, 5.864, 22.184], [1.698, 9.366, 23.657], [2.991, 4.11, 23.284], [6.949, 2.365, 23.666], [6.992, 4.108, 21.703], [4.798, 1.497, 14.703], [2.091, 3.95, 19.622], [10.07, 5.535, 17.982], [6.991, 0.618, 21.703], [0.545, 9.266, 19.984], [6.99, 7.612, 21.702], [4.139, 9.362, 23.707], [2.992, 0.611, 23.282], [10.119, 6.176, 16.077], [5.578, 5.861, 22.186], [1.684, 4.658, 17.602], [2.993, 7.611, 23.285], [6.948, 9.366, 23.657], [5.7, 9.838, 19.961], [1.741, 4.114, 21.698], [8.324, 5.767, 19.08], [8.243, 7.612, 23.286], [9.392, 2.361, 23.707], [9.712, 0.612, 21.892], [9.853, 3.718, 17.17], [0.527, 5.639, 19.972], [4.139, 2.36, 23.71], [5.841, 2.289, 20.061], [0.082, 9.237, 14.092], [1.139, 0.77, 19.332], [6.949, 5.864, 23.659], [8.326, 2.503, 19.57], [0.338, 7.396, 18.214], [1.741, 7.612, 21.701], [0.328, 9.363, 22.182], [8.244, 0.612, 23.286], [8.155, 9.001, 19.573], [1.509, 1.841, 17.661], [3.305, 2.428, 19.552], [-0.144, 1.535, 15.508], [2.203, -0.061, 15.225], [6.238, 5.223, 16.646], [4.389, 0.377, 17.135], [6.734, 5.932, 15.108], [3.558, 6.124, 17.366], [3.088, 1.105, 14.333], [9.111, 2.569, 14.162], [3.171, 7.078, 14.274], [6.761, 0.889, 17.951], [8.616, 2.102, 17.389], [4.371, 3.666, 14.467], [4.648, 4.476, 16.343], [0.343, 10.273, 15.496], [4.413, 5.792, 13.924], [10.263, 6.626, 13.445], [3.441, 7.848, 15.832]]}, "run_times": ["melt and quench of 2 cells with the learned potential PET-MAD, 64 runs (164 atoms): 1,995 to 9,779 s each on 4 vCPUs (AMD EPYC, Intel Xeon).", "r²SCAN relaxation, 128 runs (164 atoms): 112 to 1,323 s each on 16 vCPUs (AMD EPYC, Intel Xeon).", "HSE06 single point, 4 runs (164 atoms): 465 to 847 s each on 16 vCPUs (AMD EPYC, Intel Xeon)."]}